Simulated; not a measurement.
{"reaction": "[As(C₆H₄O₂)(OH)₄]⁻ + C₆H₆O₂ ⇌ [As(C₆H₄O₂)₂(OH)₂]⁻ + 2 H₂O", "what": "Exchange of hydroxide, oxide or water for C₆H₆O₂, to give As(V) with 2 × catecholate, at a net charge of −1", "ligand": {"name": "catecholate", "as_a_neutral_molecule": "C₆H₆O₂", "SMILES_without_its_movable_protons,_and_with_its_donors_numbered": "[O-:1]c1ccccc1[O-:2]"}, "about": "An equilibrium in water at 25 °C and infinite dilution, of the sort that decides what wet etches, cleans and polishes dissolve and keep in solution. A complex here has one central atom, and is given in its lowest form found, with whatever number of bound waters that has. Ions and ligands are crossed to fill series, so many of these species would really precipitate, polymerise or react further, or form too slowly to be seen, and none of that is considered.", "series": ["Exchange of hydroxide, oxide or water for C₆H₆O₂, to give M(V) with 2 × catecholate, at a net charge of −1", "Exchange of hydroxide, oxide or water for L, with a charge of 0, to give As(V) with 2 × L, at a net charge of −1", "Exchange of hydroxide, oxide or water for C₆H₆O₂, to give As(V) with n × catecholate, at a net charge of −1", "Exchange of hydroxide, oxide or water for C₆H₆O₂, to give As(V) with 2 × catecholate, at a net charge of q"], "method": {"solvent": "There are two models of the water, both inside a continuum. The fuller one gives each solute 12 explicit outer waters, beyond any that are bound to its centre. The other has no outer waters. The continuum has no hydrogen bonds, and hydrates small or highly charged ions too weakly, so without outer waters a reaction that neutralises charge is often too favourable by many powers of ten.", "structures": "The learned potential OrbMol-v2, with a cheap continuum and corrections from DFT, searched the number of bound waters, the donors, the protons' places, the shape and the conformation. The lowest forms were then relaxed in B3LYP-D4 by PySCF, in C-PCM water with SMD's radii, with def2-SVP on H to F, def2-TZVP on heavier atoms (less the main groups' f functions), and diffuse functions on N, chalcogens and halogens. They were ranked by their free energy in ωB97M-V, the main method, less 8 kJ/mol for each bound water, which is our estimate of its gain from outer waters. The lowest was given outer waters, as were any close second and any likely form with one or two more bound waters, which may last only among outer ones. The lowest of those was then taken, by that method and the potential's vibrations, or by DFT's own where those were in doubt. It's used in every method. The model with no outer waters uses the form from which that cluster was begun, which needn't be its own lowest. Except under its clusters, a species is described below as it is with no outer waters.", "outer_waters": "The learned potential searched about 250 arrangements of the outer waters on that form, and B3LYP-D4 relaxed the whole of the likeliest cluster in which the solute keeps its protons and ligands. Its vibrations are from one-sided differences of DFT's forces, less the potential's estimate of their anharmonic error. A solute X has the chemical potential of X(H₂O)₁₂, less that of (H₂O)₁₂ at a twelfth of the liquid's concentration. One minimum so stands for the liquid's many arrangements. Bound waters may come off as it relaxes, which leaves more than 12 outer ones, and those further ones are subtracted at water's own chemical potential. The solute's conformation isn't searched again among the waters, so it may keep an inner hydrogen bond that they would really open. A free ligand, or an ion with only water's ligands, usually has the mean of two or three independent searches. Any CCSD(T) value with outer waters is ωB97M-V's, plus what CCSD(T) changes in the reaction without them, in which each proton is for this counted as H₃O⁺ less H₂O. There is none if a species has another form among the waters.", "free_energies": "All methods share the terms for nuclear motion: a rigid rotor with B3LYP-D4's unscaled harmonic vibrations, from differences of its forces, with Grimme's free-rotor entropy for modes under about 100 cm⁻¹. Small imaginary wavenumbers, which waters' nearly free turns often give, count as real. The terms include the spin's multiplicity and the symmetry number, which for a complex and its clusters is that of its donors on the nearest ideal polyhedron, halved if it's chiral and its ligand isn't. A linear complex has the whole molecule's, if that is larger. Other forms, conformers and orbital degeneracy aren't counted. Solutes are at 1 mol/L, and water is the pure liquid.", "energies": "Final energies are single points by PySCF, in the def2-TZVPD basis with density fitting, in SMD's continuum of water at 25 °C, with SMD18's radii for Br and I and at least 2 Å for each metal. Elements past Kr have def2's scalar-relativistic core potentials, and there is no other relativity, no spin–orbit coupling and no counterpoise correction. The second continuum is C-PCM, with 1.2 times the van der Waals radii (1.32 Å for H, and at least 2.4 Å for metals) and no surface tensions. The values in a vacuum are on the same structures. There most ions with two or more negative charges don't bind their last electrons, which only the basis holds in.", "water": "With outer waters, a water molecule's chemical potential is the step from (H₂O)₁₂ to (H₂O)₁₃, by the means of about 16 searches of each. Without them, it's that of one molecule in the continuum, at 55.34 mol/L.", "properties": "Charges, spins and Wiberg's bond orders are of ωB97M-V's orbitals in SMD, in intrinsic atomic orbitals that are built on the free atoms' Hartree–Fock orbitals. The frontier levels are that calculation's too, where the lowest empty one is often a diffuse state, and the dipole is about the centre of mass.", "tests": "Of 464 species that were searched again with twice the starts, 13 came out over 14 kJ/mol lower with outer waters, which is 2.5 powers of ten in a constant, and 13 as much higher. The largest fall was 25 kJ/mol. Of 925 searches of outer waters on ions that had several, 1 ended over 25 kJ/mol above their middle one, or the lower of two. Such a stray is left out, but wouldn't be noticed in a complex with a ligand, which nearly always has only one. In 189 reactions with no outer waters, ωB97M-V/def2-QZVPPD was 2.9 kJ/mol from the main method on average (4.2% of their free energies' mean size). In 189 reactions with no outer waters, ωB97M-V by Psi4 was 0.9 kJ/mol from the main method on average (1.3% of their free energies' mean size).", "runs": "The runs below include those on rival forms, whose warnings needn't apply to the forms that are used."}, "results": [{"model": "with 12 outer waters", "equation": "[As(C₆H₄O₂)(OH)₄]⁻ + C₆H₆O₂ ⇌ [As(C₆H₄O₂)₂(OH)₂]⁻ + 2 H₂O", "known_error": "We found too few measured constants of this sort to check it. As a rough guide, this is the check of our binding constants. Against 553 binding constants that were measured, or follow from measured constants, ωB97M-V's values with 12 outer waters were 2.5 powers of ten off on average (50% of their mean size), with a mean error of +1.8.", "scatter": "Independent searches of one solute's outer waters scatter by about 6 kJ/mol, which here is a standard deviation of about 1.5 in the value.", "log₁₀ K of exchange": {"ωB97M-V": 4.9, "PBE0-D3(BJ)": 6.3, "r²SCAN-D4": 5.0}, "agreement": "The 3 methods agree in sign, and span 1.4, or 29% of ωB97M-V's value. They share the structures and the model of the water, whose errors aren't in that spread."}, {"model": "with no outer waters", "equation": "[As(C₆H₄O₂)(OH)₄]⁻ + C₆H₆O₂ ⇌ [As(C₆H₄O₂)₂(OH)₂]⁻ + 2 H₂O", "known_error": "We found too few measured constants of this sort to check it. As a rough guide, this is the check of our binding constants. Against 553 binding constants that were measured, or follow from measured constants, ωB97M-V's values with no outer waters were 9.3 powers of ten off on average (185% of their mean size), with a mean error of +9.3.", "log₁₀ K of exchange": {"ωB97M-V": 6.2, "PBE0-D3(BJ)": 6.3, "r²SCAN-D4": 6.3, "LC-ωPBE-D3(BJ)": 6.7}, "agreement": "The 4 methods agree in sign, and span 0.5, or 8% of ωB97M-V's value. They share the structures and the model of the water, whose errors aren't in that spread.", "in_another_continuum": {"ωB97M-V in C-PCM": 6.9}}], "free_energy's_parts_kJ_per_mol": {"ωB97M-V energy in a vacuum": -31.8, "ωB97M-V SMD solvation": 7.4, "B3LYP-D4 nuclear motion, with spin and symmetry": -10.8, "total with no outer waters": -35.2, "ωB97M-V change to the model with outer waters": 7.5, "total with 12 outer waters": -27.7}, "species": [{"species": "[As(C₆H₄O₂)(OH)₄]⁻", "spin": "singlet", "coordination_number": 6, "shape": "octahedral", "opposite_each_other": ["OH and OH", "OH and phenolic O of C₆H₄O₂", "OH and phenolic O of C₆H₄O₂"], "bonds_to_the_centre": [{"donor": "phenolic O of C₆H₄O₂", "B3LYP-D4_lengths_Å": [1.901, 1.917], "ωB97M-V_bond_orders": [0.53, 0.52]}, {"donor": "OH", "B3LYP-D4_lengths_Å": [1.817, 1.828, 1.84, 1.844], "ωB97M-V_bond_orders": [0.65, 0.64, 0.62, 0.62]}], "ωB97M-V_charges_e": {"As": 2.07, "C₆H₄O₂": -1.12, "OH, on average": -0.49}, "most_positive_proton": {"on": "O", "ωB97M-V_charge_e": 0.402, "B3LYP-D4_bond_length_Å": 0.97}, "ωB97M-V_levels_eV": {"highest filled": -7.838, "lowest empty": 0.714}, "ωB97M-V_dipole_D": 4.02, "ωB97M-V_SMD_solvation_energy_kJ_per_mol": -266.5, "B3LYP-D4_zero_point_energy_kJ_per_mol": 376.1, "symmetry_number": 2, "searched": {"relaxations by the learned potential": 176, "constitutions ranked by DFT": 16, "forms that DFT began to relax": 9}, "other_forms": [{"form": "[AsO₂(C₆H₅O₂)(OH)]⁻", "spin": "singlet", "shape": "tetrahedral", "donors": {"phenolic O of C₆H₅O₂": 1, "O": 2, "OH": 1}, "the_ligands'_movable_protons_are_on": {"phenolic O": 1}, "free_energy_above_it_with_no_outer_waters_kJ_per_mol": {"ωB97M-V": 13.8, "PBE0-D3(BJ)": 8.3, "r²SCAN-D4": 22.5, "LC-ωPBE-D3(BJ)": 10.9}}, {"form": "[AsO₂(C₆H₄O₂)]⁻", "spin": "singlet", "shape": "tetrahedral", "donors": {"phenolic O of C₆H₄O₂": 2, "O": 2}, "free_energy_above_it_with_no_outer_waters_kJ_per_mol": {"ωB97M-V": 13.2, "PBE0-D3(BJ)": 8.9, "r²SCAN-D4": 22.4, "LC-ωPBE-D3(BJ)": 9.5}}], "its_clusters_with_outer_waters": [{"hydrogen_bonds_given_to_the_outer_waters": 4, "hydrogen_bonds_taken_from_them": 7, "ωB97M-V_charge_on_them_e": -0.22, "B3LYP-D4_bonds_to_the_centre_Å": {"phenolic O of C₆H₄O₂": [1.916, 1.916], "OH": [1.813, 1.827, 1.83, 1.835]}, "ωB97M-V_chemical_potential_less_that_with_no_outer_waters_kJ_per_mol": 3.6}]}, {"species": "C₆H₆O₂", "spin": "singlet", "the_ligands'_movable_protons_are_on": {"phenolic O": 2}, "most_positive_proton": {"on": "O", "ωB97M-V_charge_e": 0.426, "B3LYP-D4_bond_length_Å": 0.97}, "ωB97M-V_most_negative_donor's_charge_e": -0.57, "ωB97M-V_levels_eV": {"highest filled": -8.312, "lowest empty": 1.026}, "ωB97M-V_dipole_D": 3.54, "ωB97M-V_SMD_solvation_energy_kJ_per_mol": -33.1, "B3LYP-D4_zero_point_energy_kJ_per_mol": 284.4, "symmetry_number": 1, "searched": {"relaxations by the learned potential": 132, "constitutions ranked by DFT": 1, "forms that DFT began to relax": 2}, "its_clusters_with_outer_waters": [{"hydrogen_bonds_given_to_the_outer_waters": 2, "hydrogen_bonds_taken_from_them": 3, "ωB97M-V_charge_on_them_e": 0.05, "ωB97M-V_chemical_potential_less_that_with_no_outer_waters_kJ_per_mol": 5.6}, {"hydrogen_bonds_given_to_the_outer_waters": 2, "hydrogen_bonds_taken_from_them": 3, "ωB97M-V_charge_on_them_e": 0.03, "ωB97M-V_chemical_potential_less_that_with_no_outer_waters_kJ_per_mol": 10.7}, {"hydrogen_bonds_given_to_the_outer_waters": 2, "hydrogen_bonds_taken_from_them": 3, "ωB97M-V_charge_on_them_e": 0.04, "ωB97M-V_chemical_potential_less_that_with_no_outer_waters_kJ_per_mol": 4.7}]}, {"species": "[As(C₆H₄O₂)₂(OH)₂]⁻", "spin": "singlet", "coordination_number": 6, "shape": "octahedral", "opposite_each_other": ["OH and phenolic O of C₆H₄O₂", "OH and phenolic O of C₆H₄O₂", "phenolic O of C₆H₄O₂ and phenolic O of C₆H₄O₂"], "bonds_to_the_centre": [{"donor": "phenolic O of C₆H₄O₂", "B3LYP-D4_lengths_Å": [1.871, 1.871, 1.907, 1.908], "ωB97M-V_bond_orders": [0.56, 0.56, 0.53, 0.53]}, {"donor": "OH", "B3LYP-D4_lengths_Å": [1.803, 1.804], "ωB97M-V_bond_orders": [0.67, 0.67]}], "ωB97M-V_charges_e": {"As": 2.06, "C₆H₄O₂, on average": -1.07, "OH, on average": -0.46}, "most_positive_proton": {"on": "O", "ωB97M-V_charge_e": 0.406, "B3LYP-D4_bond_length_Å": 0.97}, "ωB97M-V_levels_eV": {"highest filled": -7.984, "lowest empty": 0.772}, "ωB97M-V_dipole_D": 5.32, "ωB97M-V_SMD_solvation_energy_kJ_per_mol": -230.6, "B3LYP-D4_zero_point_energy_kJ_per_mol": 535.5, "symmetry_number": 1.0, "searched": {"relaxations by the learned potential": 264, "constitutions ranked by DFT": 16, "forms that DFT began to relax": 9}, "B3LYP-D4_harmonic_wavenumbers_cm⁻¹": "20 47 98 119 176 225 231 246 248 272 274 291 292 316 322 342 348 363 365 462 464 556 560 577 578 581 588 613 628 640 644 659 660 754 756 759 759 818 824 873 874 875 880 952 952 994 995 1012 1038 1038 1054 1109 1110 1147 1147 1218 1228 1272 1284 1290 1291 1380 1380 1486 1486 1510 1514 1640 1640 1646 1646 3178 3178 3188 3188 3196 3196 3201 3202 3780 3782", "B3LYP-D4_atoms_Å": "As 0.000 0.000 0.000; O -0.233 -1.893 0.015; C -1.539 -2.224 -0.122; C -2.026 -3.528 -0.076; C -3.404 -3.746 -0.236; C -4.275 -2.671 -0.434; C -3.786 -1.355 -0.477; C -2.419 -1.140 -0.321; O -1.837 0.086 -0.345; H -1.334 -4.359 0.080; H -3.793 -4.767 -0.203; H -5.346 -2.849 -0.557; H -4.454 -0.505 -0.630; O 1.759 -0.303 0.561; C 1.849 -0.436 1.909; C 3.026 -0.749 2.583; C 2.999 -0.858 3.983; C 1.808 -0.659 4.687; C 0.620 -0.348 4.006; C 0.646 -0.236 2.618; O -0.433 0.061 1.857; H 3.949 -0.903 2.019; H 3.919 -1.102 4.520; H 1.795 -0.745 5.776; H -0.319 -0.192 4.543; O 0.124 1.798 -0.080; O 0.519 -0.024 -1.727; H -0.104 2.158 0.791; H 0.577 -0.948 -2.018", "its_clusters_with_outer_waters": [{"hydrogen_bonds_given_to_the_outer_waters": 2, "hydrogen_bonds_taken_from_them": 6, "ωB97M-V_charge_on_them_e": -0.2, "B3LYP-D4_bonds_to_the_centre_Å": {"phenolic O of C₆H₄O₂": [1.872, 1.873, 1.9, 1.909], "OH": [1.785, 1.803]}, "ωB97M-V_chemical_potential_less_that_with_no_outer_waters_kJ_per_mol": 0.0}], "the_first_cluster's_B3LYP-D4_atoms_Å": "As 0.000 0.000 0.000; O -0.193 -1.870 -0.329; C -1.498 -2.226 -0.406; C -1.945 -3.529 -0.608; C -3.326 -3.770 -0.670; C -4.239 -2.720 -0.528; C -3.789 -1.406 -0.322; C -2.420 -1.170 -0.264; O -1.869 0.059 -0.072; H -1.220 -4.339 -0.717; H -3.686 -4.789 -0.830; H -5.313 -2.918 -0.576; H -4.489 -0.576 -0.208; O 1.830 -0.305 0.260; C 2.126 -0.574 1.559; C 3.412 -0.831 2.024; C 3.592 -1.114 3.388; C 2.497 -1.138 4.257; C 1.200 -0.881 3.784; C 1.019 -0.602 2.431; O -0.179 -0.354 1.858; H 4.254 -0.809 1.330; H 4.596 -1.317 3.766; H 2.646 -1.359 5.317; H 0.337 -0.901 4.452; O 0.090 1.775 0.308; O 0.259 0.321 -1.737; H -0.157 2.009 1.248; H 0.425 -0.513 -2.258; O -1.081 3.768 -1.139; H -0.834 4.612 -0.731; H -0.613 3.075 -0.610; O 2.050 -0.151 -5.246; H 2.813 0.090 -4.666; H 2.443 -0.602 -6.008; O -3.367 2.392 -0.221; H -2.700 3.016 -0.580; H -2.887 1.535 -0.210; O -3.277 2.704 2.487; H -3.707 3.534 2.743; H -3.374 2.651 1.500; O 0.410 2.601 -3.240; H 0.335 1.750 -2.747; H -0.108 3.214 -2.678; O 0.939 -1.783 -3.284; H 1.762 -1.920 -2.758; H 1.254 -1.276 -4.068; O 3.987 0.483 -3.391; H 4.907 0.603 -3.669; H 3.693 1.368 -3.031; O 3.063 2.836 -2.495; H 2.126 2.828 -2.810; H 2.982 2.831 -1.511; O -0.568 2.642 2.753; H -0.247 3.553 2.830; H -1.557 2.719 2.714; O 3.250 -1.648 -1.732; H 2.780 -1.202 -0.996; H 3.596 -0.908 -2.279; O 1.542 -3.746 0.797; H 2.190 -3.226 1.297; H 0.945 -3.071 0.408; O 2.679 2.769 0.249; H 1.767 2.396 0.284; H 2.596 3.665 0.605"}], "run_times": ["a search by a learned potential (OrbMol-v2, with a cheap continuum), with single points and forces by B3LYP-D4 in C-PCM water in PySCF (24 atoms): 561 s on 8 vCPUs (AMD EPYC).", "relaxation of the likeliest forms by B3LYP-D4 in C-PCM water, in PySCF (24 atoms): 651 s on 8 vCPUs (AMD EPYC).", "a search by a learned potential (OrbMol-v2, with a cheap continuum), with single points by B3LYP-D4 in C-PCM water in PySCF, 2 runs (3 to 14 atoms): 18 to 140 s each on 8 vCPUs (AMD EPYC).", "relaxation of the likeliest forms by B3LYP-D4 in C-PCM water, in PySCF, 2 runs (3 to 14 atoms): 17 to 51 s each on 4 vCPUs (AMD EPYC).", "vibrations by B3LYP-D4 in C-PCM water, in PySCF, 2 runs (3 to 14 atoms): 5 to 352 s each on 4 vCPUs (AMD EPYC).", "def2-TZVPD single points in PySCF, in four functionals in SMD water, and in ωB97M-V also in C-PCM and a vacuum, 6 runs (3 to 21 atoms): 11 to 648 s each on 4 vCPUs (AMD EPYC).", "def2-TZVPD single points in PySCF, in four functionals in SMD water, and in ωB97M-V also in C-PCM and a vacuum, 3 runs (24 to 29 atoms): 526 to 1,632 s each on 8 vCPUs (AMD EPYC).", "vibrations by B3LYP-D4 in C-PCM water, in PySCF, 4 runs (15 to 29 atoms): 245 to 1,624 s each on 16 vCPUs (AMD EPYC, Intel Xeon).", "a search of outer waters by a learned potential (OrbMol-v2, with a cheap continuum), 5 runs (50 to 65 atoms): 668 to 1,693 s each on 32 vCPUs (AMD EPYC, Intel Xeon).", "relaxation with outer waters by B3LYP-D4 in C-PCM water, in PySCF, 4 runs (50 to 57 atoms): 470 to 987 s each on 16 vCPUs (AMD EPYC, Intel Xeon).", "vibrations with outer waters by B3LYP-D4 in C-PCM water, in PySCF, 13 runs (50 to 65 atoms): 1,084 to 6,537 s each on 32 vCPUs (AMD EPYC, Intel Xeon).", "def2-TZVPD single points in PySCF, in three functionals in SMD water (57 atoms): 778 s on 32 vCPUs (AMD EPYC).", "def2-TZVPD single points in PySCF, in three functionals in SMD water, 3 runs (50 atoms): 753 to 996 s each on 16 vCPUs (AMD EPYC, Intel Xeon).", "a search by a learned potential (OrbMol-v2, with a cheap continuum), with single points and forces by B3LYP-D4 in C-PCM water in PySCF (35 atoms): 1,098 s on 16 vCPUs (AMD EPYC).", "relaxation of the likeliest forms by B3LYP-D4 in C-PCM water, in PySCF (32 atoms): 1,080 s on 16 vCPUs (AMD EPYC).", "def2-TZVPD single points in PySCF, in four functionals in SMD water, and in ωB97M-V also in C-PCM and a vacuum, 2 runs (32 atoms): 745 to 1,136 s each on 16 vCPUs (AMD EPYC, Intel Xeon).", "relaxation with outer waters by B3LYP-D4 in C-PCM water, in PySCF (65 atoms): 2,292 s on 32 vCPUs (AMD EPYC).", "def2-TZVPD single points in PySCF, in three functionals in SMD water (65 atoms): 1,430 s on 60 vCPUs (Intel Xeon)."]}